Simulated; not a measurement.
{"formula": "Y4Ni2Zn3", "space_group": "P2/m", "property": "optical response and colour of a metal", "method": {"name": "r²SCAN", "program": "dft", "known_error": "In our tests on 21 metals, its reflectance near 633 nm missed the measured one by 4 percentage points in the median, but by 19 to 28 in copper, TiN and AuAl₂, and in an earlier test by 38 in VN."}, "notes": ["The spectrum is that of independent particles, without local fields or spin–orbit coupling. The free electrons' damping isn't calculated, but taken as 0.1 eV. The transitions between bands are smeared by 0.1 eV, and their lifetimes, which would smooth peaks and dips, are left out.", "A reflectance is a flat surface's at normal incidence, and the colour is that of its mirror reflection in daylight. They and ε are means over polarisations. The film is free-standing and has that mean ε, and the sunlight is AM1.5G. The sphere is far smaller than the wavelength, and a value for a range is a mean over photon energy.", "The lowest plasmon is taken as the first energy at which ε₁ rises through zero with an ε₂ under 2, or under 5 if that zero is sharp. The strongest peak of energy loss can lie far higher. Over 8 eV ε₁ often grazes zero, so the plasmon can be many eV wide, and another zero could have counted. Its energy hasn't been tested against measurement."], "structure": {"cell": {"a": 7.039, "b": 3.574, "c": 7.627, "beta": 105.55}, "sites": [["Y", "2m", 0.078, 0, 0.7191], ["Y", "2m", 0.3915, 0, 0.2064], ["Ni", "2n", 0.3405, 0.5, 0.8947], ["Zn", "1b", 0, 0.5, 0], ["Zn", "2n", 0.3075, 0.5, 0.5214]], "relaxed_in": "r²SCAN", "starting_structure": "a calculated one, made by putting other elements into a structure from the Materials Project or the Crystallography Open Database and relaxing it with the learned potential PET-OMat"}, "values": {"unscreened_plasma_energy_of_free_electrons_eV": 3.56, "least_unscreened_plasma_energy_over_polarisations_eV": 2.83, "polarisation_of_plasmon_and_onset": "in the direction in which the crystal conducts best", "lowest_plasmon_eV": 13.17, "interband_onset_eV": null, "reflectance_percent": {"450 nm": 51, "550 nm": 53, "633 nm": 54, "650 nm": 55}, "permittivity_at_633_nm": {"ε1": -3.2, "ε2": 16}, "interband_ε2": {"0.5 eV": 79, "0.75 eV": 54, "1 eV": 31, "1.25 eV": 23, "1.5 eV": 19, "2 eV": 15, "3 eV": 9.8, "5 eV": 6.3}, "plasmonic_quality_−ε1/ε2_at_633_nm": 0.2, "colour_CIELAB": {"L*": 78, "a*": 1, "b*": 3, "C*": 3}, "sunlight_absorbed_by_an_opaque_piece_percent": 40, "daylight_through_a_10_nm_film_percent": 30, "width_of_hyperbolic_range_eV": 0.0, "absorption_of_a_small_sphere_in_water_um2_per_um3": {"400 to 700 nm": 21, "700 to 1350 nm": 6.2}, "mean_interband_ε2_from_800_to_2500_nm": 38}, "ground_state": {"method": "r²SCAN", "program": "dft", "energy_above_hull_meV_per_atom": 28, "magnetic_order": "none"}, "notes_on_the_results": {"notes": ["The free electrons' plasma energy is 3.56 eV (4.3 along b, 3.4 at 38° from c and 2.8 at 23° from a). The plasmon is given for light polarised in the direction in which the crystal conducts best. With the transitions between bands, the lowest plasmon lies at 13.17 eV, where that polarisation's ε₁ rises through zero and ε₂, with the free electrons' part, is 0.45.", "For light polarised in the direction in which the crystal conducts best, the ε₂ of the transitions between bands is already over 1 at 0.3 eV, the lowest energy that is looked at, so no onset is given. A clear window, in which it stays under 1 just above the plasmon, is looked for only where the plasmon lies under 5 eV.", "At 633 nm, depending on the polarisation, the reflectance runs from 53 to 55%, a contrast of 2 points.", "The absorption of a small sphere of it in water has no strong, clear peak between 0.5 and 5 eV, but rises to 82 μm² per μm³ by 5 eV. The sphere's plasmon needs ε₁ near −3.5 and a small ε₂.", "From 3.14 eV to 3.30 eV, ε₁ is negative for one polarisation and positive for another, and that is the widest of several such stretches. But to count as hyperbolic it has to be larger in size than ε₂ in both, and no such range is 0.05 eV wide. Within that stretch it comes nearest at 3.24 eV, where ε is −2.3 + 10i along b and 0.43 + 11i along a."]}, "run_times": {"this_property": ["r²SCAN single point with independent-particle optics (9 atoms, 336 k-points, 168-point k-mesh for the optics, 144 bands, k·p interpolation between the k-points): 1.8 min on 4 vCPUs (AMD EPYC)."]}}